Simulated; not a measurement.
{"formula": "MoPt9Al2", "space_group": "P4/mmm", "property": "magnetic moments under pressure", "method": {"name": "r²SCAN, from cells of slightly less and more volume with the shape and atoms relaxed, at 0 K", "program": "dft", "known_error": "In our tests of r²SCAN on three strongly magnetic metals, the net moment's fall with pressure was within 12% of the measured one in two of them, but three times too small in YFe₂, and in 29 crystals whose d ln m/d ln V was 1 or more, another meta-GGA found no magnetic order in half, and typically differed by a factor of two in the rest."}, "notes": ["The values leave out spin–orbit coupling.", "The remaining notes are on the crystal's structure and ground state.", "r²SCAN can give a metal moments that are too large, or that the real one lacks, and can choose the wrong order."], "caution": "The crystal's structure or ground state is in some doubt; see the notes after the results.", "values": {"log_moment_slope_with_log_volume": 1.1, "hydrostatic_bulk_modulus_GPa": 254}, "structure": {"cell": {"a": 3.911, "c": 11.723}, "sites": [["Mo", "1a", 0, 0, 0], ["Pt", "1c", 0.5, 0.5, 0], ["Pt", "2e", 0, 0.5, 0.5], ["Pt", "2h", 0.5, 0.5, 0.3333], ["Pt", "4i", 0, 0.5, 0.1659], ["Al", "2g", 0, 0, 0.3408]], "relaxed_in": "r²SCAN", "starting_structure": "a calculated one from the Alexandria database"}, "ground_state": {"method": "r²SCAN", "program": "dft", "energy_above_hull_meV_per_atom": 26, "magnetic_order": "antiferromagnetic", "kind_of_order_is_decided_in_this_method": false}, "notes_on_the_results": {"notes": ["With 2% less and more volume (steps of 0.02 in ln V), and the shape and atoms relaxed, in the same magnetic order, the pressure changes by +5.36 and −4.82 GPa, which is a bulk modulus of 254 GPa. Each 1% of volume changes a by 0.33% and c by 0.34%.", "The integral of the spin density's size, which is 0.10 μB per atom, changes by −2.18% when squeezed and by +2.20% when stretched, so d ln m/d ln V is 1.10.", "The remaining notes are on the crystal's structure and ground state.", "The magnetic order is undecided, since the lowest states are too close to rank with confidence."]}, "run_times": {"this_property": ["r²SCAN relaxation in a fixed cell, 7 runs (24 atoms, 324 k-points, spin-polarised): from 39 s (1 step) to 1.8 min (4 steps) on 16 vCPUs, summing to 7.8 min."]}}